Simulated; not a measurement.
{"film": "amorphous In–Ga–Zn oxide (In:Ga:Zn = 3:1:2)", "defect": "two H in an oxygen vacancy", "method": "Plane-wave PAW DFT in VASP 6.6.1, with the potentials In_d, Ga_d_GW, Zn, O and H, at 450 eV, in a periodic amorphous cell of about 72 metal atoms, made self-consistent at the one k-point (¼, ¼, ¼). Each run begins with a rough one in PBEsol, which in a charged cell gives a BRMIX warning, as it starts from neutral atoms. Every run is a single point at a structure that r²SCAN relaxed in our DFT code, in a cell that a learned potential had quenched. A defect's structure is a minimum from a search about one site. It needn't be the lowest there, nor its charge the stable one. The cell has one defect for about 100 O, and a uniform background cancels any charge. Its O are matched to the perfect film's by the least movement, which also names any vacant site, and a distance from the defect is from the nearest of that site and its H. r²SCAN and LAK are meta-GGAs, and HSE06 is a screened hybrid. A shift is a core electron's binding energy, as XPS sees it, less its element's mean in the perfect cell. An initial-state shift has no hole, and is that of the depth of r²SCAN's 1s level, for the metals too. A shift with the hole comes from the cost in total energy of taking an electron from one atom's O 1s, In 3d, Ga 2p or Zn 2p shell and out of the cell, while the valence electrons relax, without spin, and the atoms and the other core electrons are held. That cost less the 1s level's depth is set against its mean over eight O, or two atoms of that metal, drawn at random from the perfect cell, and the difference is added to the initial-state shift. A defect's cell is aligned with the perfect one on the levels of the half of the atoms that lie furthest from the defect. The atoms described are any hydroxyl's O, the nearest metal to any H on metal and, where electrons are trapped, the nearby metal or pair of metals whose spheres gain most s electrons in r²SCAN. Beside an H, those must also match the metals that hold the electrons in our DFT code. If that leaves no O or no metal, the most changed one is added, which is that within 4 Å whose 1s level the defect moves most, up or down. In, Ga and Zn count as bonded to O within 2.65, 2.35 and 2.5 Å, and to H within 2.45, 2.2 and 2.25, and H to O within 1.3.", "film's_making": "The film is modelled by 7 cubic, periodic and stoichiometric cells of 168 atoms, with no surface and no hydrogen of their own. A learned potential cooled each from a melt, at 10 K/ps from 1,900 to 700 K, at no pressure. 1 more of this film's cells was dropped for beginning to crystallise. r²SCAN relaxed the cells to zero pressure, though a cube keeps a shear stress of about 1 GPa, and aged them: it put a vacancy (neutral, and +2) or a proton at each O, or a hydride beside each metal atom, relaxed, undid that and relaxed again, and kept any form that was over 0.04 eV lower with no O–O or metal–metal bond. A wider search can still find lower ones. A sputtered or ALD film isn't made so, and its structure may differ.", "known_errors": "An initial-state shift can have the wrong sign beside a defect: in our first 450 or so defects, r²SCAN's hole added 0.4 to 1.0 eV at a hydroxyl, and took 0.3 to 1.0 eV from a metal with trapped electrons, 0.2 ± 0.1 from a hydride's metal and 0.1 ± 0.2 from an O beside a vacancy. Beside a charged defect that was alone, with no free carriers, the shifts would be roughly 0.2 eV higher for each positive charge and lower for each negative one, which can be 100% of them, and that isn't added. The few drawn atoms leave the zero of the shifts with a hole unsure by about 0.04 eV, or 8% of a shift of 0.5 eV. In five defects' cells, a cutoff of 600 eV or four k-points moved r²SCAN's shifts by at most 0.01 eV, or 2% of their mean size. Between gases, such shifts were within about 5% of those of PySCF with all electrons, though each metal had only two or three gases. No larger cell was tried, and no second code has repeated a film.", "lab_check": "Against hydroxyls' measured O 1s shifts in eight crystalline hydroxides and oxyhydroxides, r²SCAN's were 14% (0.16 eV) off on average, mostly too small, which passes our bar of 25%. LAK's and HSE06's were 12% off. In amorphous InGaZnO₄, ZnGa₂O₄ and ZnAl₂O₄, seven separations of O 1s from a metal's line, less the same in that metal's own oxide, were 92% (0.23 eV) off in r²SCAN, which misses that bar, though the sources themselves scatter by 0.1 to 0.3 eV. The shifts of metal–metal bonds in GaSe and InSe had the right sign and were 33% too small, but are too few for a test. No shift at a vacancy or a hydride was checked.", "series": "XPS shifts: pairs of H in oxygen vacancies in amorphous In–Ga–Zn oxide (In:Ga:Zn = 3:1:2)", "cell": {"name": "cell 3, site 135", "atoms_with_no_defect": "In36 Ga12 Zn24 O96", "side_Å": 13.04, "film's_density_g/cm³": 6.19}, "charge": "0", "hydrogen_is": "two H on metals", "metals_about_the_vacant_site_in_the_perfect_film": "In2Ga", "atoms_within_4_Å_of_the_defect_or_described_below,_by_their_numbers_in_this_cell,_xyz_in_Å": "the vacant site: 0.14 0.26 -0.29; H 167: 0.00 0.00 0.00; H 168: 2.17 0.96 -0.88; Ga 45: 0.64 -1.45 0.08; In 27: 3.75 1.90 -1.29; In 14: 1.10 1.93 0.56; In 12: -1.42 1.24 -1.86; O 124: -0.08 2.61 -1.06; O 123: 2.49 -1.43 -0.01; O 139: 2.50 3.37 -0.06; O 142: -2.45 0.90 0.03; O 164: 4.56 0.61 0.38; O 102: 0.47 -2.00 1.83; O 135: -0.06 -2.61 -1.20; Ga 36: 3.42 -0.47 1.29; O 106: 2.06 0.60 2.12; O 165: 2.92 3.16 -2.82; O 79: -1.67 -0.70 -2.54; Zn 70: 0.66 -0.52 3.09; Ga 40: -1.90 -2.21 -1.49; Zn 65: -2.51 0.82 1.99; O 131: -0.90 0.76 3.14; In 30: 1.40 4.14 -1.77; O 114: 5.28 0.71 -2.26; O 136: 0.12 3.41 1.75; O 72: -3.11 -2.16 -0.18; O 149: 5.45 3.06 -0.63", "atoms": [{"line": "O 1s of atom 139", "is": "the most changed O within 4 Å", "neighbours_(and_how_many_O_each_metal_has)": "Zn at 1.90 Å (4 O), In at 2.11 Å (4 O), In at 2.17 Å (6 O), In at 2.29 Å (5 O)", "from_the_defect_Å": 2.57, "in_the_perfect_film": "Zn at 1.98 Å (4 O), In at 2.13 Å (5 O), In at 2.19 Å (5 O), In at 2.23 Å (6 O)", "moved_from_there_Å": 0.25, "initial-state_shift_in_r²SCAN_eV": -0.18, "of_which_the_change_from_the_perfect_film_eV": -0.56, "shift_with_the_hole_eV": {"r²SCAN": -0.23, "LAK": -0.23, "HSE06": -0.25}}, {"line": "Ga 2p of atom 45", "is": "the nearest metal to an H on metal", "neighbours": "O at 1.84, 1.85 and 1.87 Å; H at 1.59 Å; nearest metal Ga at 3.08 Å", "from_the_defect_Å": 1.59, "in_the_perfect_film": "O at 1.80, 1.85, 1.85 and 1.86 Å; nearest metal Ga at 3.10 Å", "moved_from_there_Å": 0.13, "initial-state_shift_in_r²SCAN_eV": 0.55, "of_which_the_change_from_the_perfect_film_eV": 0.47, "shift_with_the_hole_eV": {"r²SCAN": 0.39, "LAK": 0.4, "HSE06": 0.4}}, {"line": "In 3d of atom 27", "is": "the nearest metal to an H on metal", "neighbours": "O at 2.14, 2.16, 2.17, 2.26 and 2.29 Å; H at 1.88 Å; nearest metal Zn at 3.18 Å", "from_the_defect_Å": 1.88, "in_the_perfect_film": "O at 2.09, 2.09, 2.15, 2.15 and 2.19 Å; nearest metal Zn at 3.11 Å", "moved_from_there_Å": 0.15, "initial-state_shift_in_r²SCAN_eV": -0.05, "of_which_the_change_from_the_perfect_film_eV": -0.32, "shift_with_the_hole_eV": {"r²SCAN": -0.19, "LAK": -0.2, "HSE06": -0.2}}], "other_atoms_within_4_Å": {"columns": "the atom (and its neighbours), its distance from the defect in Å, its initial-state shift in r²SCAN, and the change in that from the perfect film, in eV", "rows": ["In 14 (4 O and 2 H, was 5 O) 2.05 0.64 0.28", "In 12 (5 O, was 6 O) 2.42 -0.21 0.21", "O 124 (In3Zn) 2.48 -0.14 0.37", "O 123 (InGa2) 2.56 0.49 0.05", "O 142 (In2Zn, was In3Zn) 2.61 -0.77 -0.07", "O 164 (In2Ga) 2.72 -0.17 -0.18", "O 102 (InGaZn) 2.75 0.26 0.03", "O 135 (Ga3) 2.87 0.85 0.04", "Ga 36 (4 O) 2.88 0.14 -0.03", "O 106 (InGaZn2) 3.01 1.16 0.21", "O 165 (In2Zn) 3.02 -0.36 -0.35", "O 79 (In2Ga) 3.05 -0.28 0.17", "Zn 70 (4 O) 3.20 0.33 0.08", "Ga 40 (4 O) 3.27 -0.03 0.04", "Zn 65 (4 O) 3.30 -0.34 -0.01", "O 131 (GaZn3) 3.35 0.49 -0.04", "In 30 (6 O) 3.39 0.10 -0.07", "O 114 (InGaZn2) 3.41 0.14 -0.13", "O 136 (InZn3) 3.76 0.14 -0.01", "O 72 (In2Ga) 3.79 -0.18 -0.06", "O 149 (In3Zn) 3.90 -0.16 -0.02"]}, "initial-state_shifts_in_r²SCAN_of_the_cell's_95_O": {"mean_change_from_the_perfect_film_of_the_15_within_4_Å_eV": -0.04, "greatest_eV": {"here": 1.16, "at_the_same_sites_in_the_perfect_film": 0.96}, "number_over_+0.8_eV": {"here": 2, "at_the_same_sites_in_the_perfect_film": 2}}, "mean_seconds_for_one_hole_on_16_vCPUs,_with_the_last_two_starting_from_r²SCAN's_orbitals": {"the start in PBEsol": 290, "r²SCAN": 556, "LAK": 660, "HSE06": 3079}, "run_times": ["r²SCAN ground state, with core levels and field gradients, in VASP, 2 runs (168 to 169 atoms): 530 to 833 s each on 16 vCPUs (Intel Xeon).", "single points with a core hole in r²SCAN, then LAK, then HSE06, in VASP, 3 runs (169 atoms): 4,073 to 4,933 s each on 16 vCPUs (AMD EPYC, Intel Xeon).", "LAK ground state, with core levels and field gradients, in VASP (169 atoms): 887 s on 16 vCPUs (Intel Xeon).", "HSE06 ground state, with core levels and field gradients, in VASP (169 atoms): 3,289 s on 16 vCPUs (Intel Xeon)."]}